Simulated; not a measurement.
{"formula": "Li2MgUS4", "space_group": "P2/m", "property": "refractive index and optical absorption", "method": {"name": "r²SCAN by independent particles, moved to HSE06's gap, without excitons, local fields, phonons or spin–orbit coupling", "program": "dft", "known_error": "We have no test on magnets, and in our tests on 54 other crystals with direct gaps over 1.2 eV, it missed the refractive index measured below the gap by 3% on average."}, "notes": ["Spin–orbit coupling, which is left out, splits a partly filled f shell, and may change the gap and this spectrum markedly.", "The onsets share the error of HSE06's gap. We have no test on such magnets, and in our tests on four magnetic dioxides of actinides HSE06 missed the measured gap by 0.3 eV on average.", "Coordinates of k are in the reciprocal axes of the conventional cell.", "The remaining notes are on the crystal's structure and ground state.", "A partly filled 5f shell has several states in r²SCAN, and a calculation can end in one that is up to 0.1 eV per atom above the lowest, with another gap and another ranking of the magnetic orders.", "The ground state's moments on uranium are the spins alone, without the orbital moments that spin–orbit coupling brings. The real moments on uranium, and their order, may be quite different, or they may vanish.", "r²SCAN puts the filled 5f levels of uranium too high and the empty ones too low, so the real gap may be much wider than r²SCAN's.", "r²SCAN can choose the wrong magnetic order, or give one to a crystal that really has none."], "caution": "Some of these results are doubtful; see the notes after them.", "structure": {"cell": {"a": 6.503, "b": 3.884, "c": 6.504, "beta": 108.99}, "sites": [["Li", "1a", 0, 0, 0], ["Li", "1e", 0.5, 0.5, 0], ["Mg", "1f", 0, 0.5, 0.5], ["U", "1g", 0.5, 0, 0.5], ["S", "2m", 0.2406, 0, 0.7396], ["S", "2n", 0.2451, 0.5, 0.2481]], "relaxed_in": "r²SCAN", "starting_structure": "a calculated one from the Alexandria database"}, "values": {"refractive_index_at_long_wavelengths": 2.32, "electronic_permittivity": 5.38, "refractive_index_at_589_nm": 2.49, "refractive_index_at_589_nm_by_polarisation": {"at 44° from c": 2.3, "at 25° from a": 2.43, "along b": 2.74}, "birefringence_at_long_wavelengths": 0.233, "birefringence_at_589_nm": 0.442, "abbe_number": null, "onset_of_direct_absorption_at_1_per_μm_eV": 2.47, "onset_above_band_gap_eV": 0.33, "onset_of_direct_absorption_at_10_per_μm_eV": 2.7, "direct_absorption_at_589_nm_per_μm": 0, "efficiency_of_an_ideal_solar_cell_0.5_μm_thick_by_direct_absorption_percent": 11.6}, "ground_state": {"method": "r²SCAN", "program": "dft", "energy_above_hull_meV_per_atom": 15, "magnetic_order": "ferromagnetic", "kind_of_order_is_decided_in_this_method": false}, "notes_on_the_results": {"notes": ["Every transition is moved up by 1.63 eV, which makes the least direct gap 2.21 eV, as in HSE06. The band gap in HSE06 is 2.13 eV, and without phonons nothing is absorbed between the two.", "The transition across r²SCAN's least direct gap, at the zone-boundary point k = (0.5, 0, −0.5), is forbidden or nearly so: its Kane energy 2|p|²/m is under 0.01 eV. No transition at that point up to 3.0 eV higher has a mean Kane energy of 1 eV.", "Some polarisation reaches 1 per μm at 2.43 eV, and at 2.62 eV all of them do, a spread of 0.19 eV. The first polarisation lies along b and the last nearly perpendicular to the bc plane, 90° apart.", "Up to 9 eV, the mean ε₂, smoothed by 0.1 eV, has peaks of 3.5 at 2.9 eV, 5.4 at 5.7 eV and 5.8 at 7.0 eV.", "The mean index rises by 0.3582 from 656 to 486 nm, for an Abbe number of 4.2, which doesn't count, since the crystal absorbs at or near those wavelengths.", "Sunlight (AM1.5G) offers 11.8 mA/cm² above the band gap of 2.13 eV, of which a film 500 nm thick on a mirror, with no reflection at its front, absorbs 6.9 by direct transitions. With only the radiative loss of a perfect absorber with that gap, a film's efficiency would be 11.6%. That is as uncertain as the absorption near the edge.", "The shift exceeds the gap that it corrects, so the strength of the absorption near the edge is uncertain. Where that absorption is strong, the index is uncertain too, even at long wavelengths. In a magnet one shift for all transitions is crude, and those within an ion's own shell, which colour many such crystals, are missing. With uranium, spin–orbit coupling could lower the edge by anything from almost nothing to about 1.2 eV, and no value from this spectrum is corrected for that. If p, d or f levels of uranium form a band edge, spin–orbit coupling mixes them, which can brighten a weak or forbidden transition, though not one that parity forbids, and can shrink the spread between polarisations. r²SCAN misplaces the f levels of uranium, so the transitions from or to them are unreliable.", "The remaining notes are on the crystal's structure and ground state.", "The magnetic order is undecided, since the lowest states are too close to rank with confidence.", "The gap depends on the order: in r²SCAN and on the same k-points, another state, with opposed spins and no net moment, has a gap that is 0.15 eV wider.", "The magnetic order is in doubt, since the runs that ranked the orders may have filled the orbitals differently."]}, "run_times": {"this_property": ["HSE06 single point with band energies, with its SCF unconverged, 2 runs (8 atoms, 48 k-points, bands at 6 k-points, spin-polarised): 16 to 28 s each on 16 vCPUs (AMD EPYC).", "PBEsol+U single point, 3 runs (8 atoms, 16 k-points, spin-polarised): 6 to 30 s each on 4 vCPUs (Intel Xeon), summing to 49 s.", "PBEsol+U search for the lowest filling of the orbitals (8 atoms, 16 k-points, spin-polarised, light settings): 2.1 min on 4 vCPUs (Intel Xeon).", "HSE06 single point with band energies (8 atoms, 48 k-points, bands at 6 k-points, spin-polarised): 9.1 min on 16 vCPUs (AMD EPYC).", "r²SCAN single point with independent-particle optics, 2 runs (8 atoms, 240 k-points, spin-polarised): 76 s (1 k-point for the optics, 24 empty bands) and 1.9 min (43 empty bands, k·p interpolation between the k-points) on 16 vCPUs (AMD EPYC).", "Together these used 3.7 vCPU-hours."]}}